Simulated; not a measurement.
{"property": "formation energy and charge levels of a defect in a 2D semiconductor or insulator", "host": "monolayer WSe₂ (2H) under 2% biaxial compression", "formula": "WSe2", "defect": "P on a site of Se", "symbol": "P_Se", "series": ["Atoms on a site of Se, in monolayer WSe₂ under 2% biaxial compression, with what is put in changing", "P_Se in monolayer WSe₂, with the biaxial strain changing"], "method": "Plane-wave PAW DFT in our DFT code, on a free-standing monolayer that repeats only in its plane, with no symmetry and no vibrations. r²SCAN+rVV10 made 51 rough relaxations in a cell of 48 sites at one k-point, from different sites, remade bonds, random moves and net spins, and from the lowest neutral shapes among 120 relaxations in the learned potential PET-MAD and in another. r²SCAN+rVV10 relaxed the lowest few at each charge in the main cell of 108 sites at Γ, and HSE06, which has no dispersion here, relaxed the lowest few of those, and each charge's shape at the next. r²SCAN+rVV10 also tried HSE06's lowest. rev-vdW-DF2 relaxed only r²SCAN+rVV10's lowest, or failing that HSE06's. Each of these three functionals has its own lattice, which is strained and held. Forces were brought under 0.025 eV/Å. The charges from −2 to +2 were tried. The screened hybrid is a single point on HSE06's structure. It is r²SCAN with a share of exact exchange that follows the sheet's calculated screening, from 7% at short range to 100% at long range. Spin–orbit coupling is only in the values that name it, which are single points with any moment along the normal. Each listed charge's lowest state in the main cell was tested by our DFT code's search for lower electronic states. A charged cell is corrected to a lone defect by our own form of the dielectric-slab correction (after Komsa and others, Phys. Rev. X 4, 031044), with r²SCAN+rVV10's static polarisabilities and the far atoms' potentials.", "lab_check_and_known_error": "This kind missed its lab check for levels, sites and ionisation energies, and passed it for the type of doping. The levels were measured by tunnelling in Mo and W dichalcogenides on substrates, while these sheets are free, and are themselves uncertain by 0.1 to 0.35 eV. With spin–orbit shifts added, HSE06's one-electron levels missed 21 measured depths by 0.30 eV on average (14% of the gap, against a mark of 10%), mostly by being shallower, and ordered 87% of clearly different pairs rightly. Its charge transition levels missed 12 by 0.29 eV (15%), the screened hybrid's by 0.27 (14%), and both ordered only 55% rightly. HSE06 had the measured type of doping in 24 of 26 cases, and the site, shape or spin in 10 of 14, some of them measured on thicker crystals, and two hosts' ionisation energies missed by 3% on average. Before doubtful measurements were set aside those were 25 of 29, 10 of 15 and, for three hosts, 6%. No formation energy was checked against a measurement. In r²SCAN+rVV10, and mostly in Mo and W dichalcogenides, a cell about twice as large moved formation energies and levels by 0.02 eV on average (under 1% of the mean energy or gap), though a shallow carrier's can move by 0.2. In that functional VASP repeated 49 formation energies to 0.02 eV on average (0.7% of their mean size), and 99 levels to under 0.01 eV (0.3% of the gap). In 59 cases from across this kind, a search with three times the starts found an HSE06 state that was over 0.1 eV lower (4% of a typical gap) at 10 of 195 charges, by up to 0.85 eV, though at none in a Mo or W dichalcogenide.", "definitions": "A defect counts as named while its guests stay near their sites and no other atom leaves its own by most of a bond. Other defects of the same atoms, such as swaps, weren't searched in full. Charge transition levels are thermodynamic, between the lowest shapes and spins found at each charge, and include the weakly screened energy of charging a sheet in vacuum. Of the band gaps, only the screened hybrid's and G₀W₀'s have that energy too, so a level just beyond another method's edge (a negative depth) can be inside a free sheet's gap. The screened hybrid's depths can be a few tenths of an eV too large, as its gap is mostly wider than G₀W₀'s and lacks spin–orbit coupling. A substrate or a dielectric would narrow the gap, and make donors and acceptors shallower. A carrier spreads over the cell if its mean weight on the outer half of the atoms is over 60% of that on all. A charge that is only such a carrier isn't counted, and a method that doesn't hold a charge has no value for its levels. A defect that is positive at mid-gap acts as a donor, and one that is negative as an acceptor, while a neutral one may still be a deep trap. There two charges are given where a level lies within 0.1 eV, and a neutral defect's spread carrier counts as given up. The screening length is 2π times the in-plane polarisability. One-electron levels are Kohn–Sham eigenvalues above that method's valence band, aligned by the far atoms with no charge correction. They're among the ten bands on either side of the last filled one, less those that spread over the cell. Without spin or spin–orbit coupling each holds two electrons. HSE06's solid reservoirs have r²SCAN+rVV10's cells, which are scaled to its own minimum unless they hold layers, chains or molecules. In a limit that is rich in one of the host's elements, the monolayer sets the other's, and no further compound is considered. A method in which the monolayer is unstable against its elements has no such limits. Heights count from the bent sheet, and nearest atoms are in Å from the defect's middle, with z along the normal. Moments are Hirshfeld's. A small v is a vacancy.", "notes": ["At the charge +2, r²SCAN+rVV10 didn't hold a further hole at the defect.", "At the charge +1, HSE06 didn't hold a further hole at the defect.", "At the charge -2, r²SCAN+rVV10 didn't hold a further electron at the defect."], "host_values": {"lattice_constants_Å": {"HSE06": [3.221], "r²SCAN+rVV10": [3.233], "rev-vdW-DF2": [3.238]}, "bonds_in_HSE06_Å": {"W–Se": [2.51]}, "band_gap_eV": {"HSE06": 2.15, "screened hybrid": 2.67, "r²SCAN+rVV10": 1.77, "rev-vdW-DF2": 1.55, "r²SCAN+rVV10 with spin–orbit coupling": 1.42}, "valence_band_from_the_vacuum_eV": {"HSE06": -5.4, "screened hybrid": -5.7, "r²SCAN+rVV10": -5.26, "rev-vdW-DF2": -5.24, "r²SCAN+rVV10 with spin–orbit coupling": -5.03}, "static_screening_length_in_r²SCAN+rVV10_Å": 43.5, "formation_energy_eV_per_formula_unit": {"HSE06": -1.9, "r²SCAN+rVV10": -1.58, "rev-vdW-DF2": -1.44}}, "formation_energy_when_neutral_eV": {"caution": "Some of these results are doubtful; see the notes after them.", "from black P and solid Se (P3_121)": {"HSE06": 1.59, "r²SCAN+rVV10": 1.47, "rev-vdW-DF2": 1.3}, "on the two limits": "They are lower bounds, since a guest's own compounds with the host's elements may form first, which can raise them by several eV.", "W-rich, with P from black P": {"HSE06": 0.64, "r²SCAN+rVV10": 0.68, "rev-vdW-DF2": 0.58}, "Se-rich, with P from black P": {"HSE06": 1.59, "r²SCAN+rVV10": 1.47, "rev-vdW-DF2": 1.3}, "notes_on_the_results": {"caution": ["The defect overlaps its images, so this value depends on the cell's size. In r²SCAN+rVV10 it moves by +0.14 eV from Γ to the zone's boundary. In r²SCAN+rVV10 and rev-vdW-DF2 a carrier spreads over the cell, unlike in HSE06."]}}, "charge_with_the_Fermi_level_at_mid_gap": {"HSE06": "-1", "screened hybrid": "-1", "r²SCAN+rVV10": "-1", "rev-vdW-DF2": "-1"}, "charges_stable_within_the_gap": {"HSE06": [0, -1], "screened hybrid": [0, -1]}, "charge_transition_levels": [{"transition": "(0/-1)", "caution": "Some of these results are doubtful; see the notes after them.", "from_the_vacuum_eV": {"HSE06": -4.89, "screened hybrid": -4.89, "r²SCAN+rVV10": -4.82, "rev-vdW-DF2": -4.81, "r²SCAN+rVV10 with spin–orbit coupling": -4.62}, "above_the_valence_band_eV": {"HSE06": 0.51, "screened hybrid": 0.81, "r²SCAN+rVV10": 0.44, "rev-vdW-DF2": 0.43, "r²SCAN+rVV10 with spin–orbit coupling": 0.41}, "below_the_conduction_band_eV": {"HSE06": 1.64, "screened hybrid": 1.86, "r²SCAN+rVV10": 1.32, "rev-vdW-DF2": 1.12, "r²SCAN+rVV10 with spin–orbit coupling": 1.02}, "notes_on_the_results": {"caution": ["The defect overlaps its images, so this value depends on the cell's size. In r²SCAN+rVV10 it moves by -0.14 eV from Γ to the zone's boundary. In r²SCAN+rVV10, rev-vdW-DF2 and r²SCAN+rVV10 with spin–orbit coupling a carrier spreads over the cell, unlike in HSE06."]}}], "agreement_of_the_methods": "HSE06, r²SCAN+rVV10 and rev-vdW-DF2 agree on the sign of the formation energy from the elements, and span 0.29 eV, or 18% of the largest. HSE06, screened hybrid, r²SCAN+rVV10 and rev-vdW-DF2 agree on its charge at mid-gap. From the vacuum, the 4 functionals' (0/-1) levels span 0.08 eV, or 4% of HSE06's gap.", "states": [{"charge": 0, "method": "HSE06", "net_spin_μB": 1, "structure": "One P lies 0.10 Å inwards from a site of Se, with 3 W at 2.42 (×2) and 2.44 Å.", "largest_moments_μB": ["W 0.09", "W 0.09", "W 0.05"], "Bader_charges_e": ["P -0.59"], "one_electron_levels_in_the_gap_eV": {"HSE06": ["0.28: down, empty, 68% on W, 28% on Se"], "r²SCAN+rVV10 with spin–orbit coupling": []}, "nearest_atoms": ["P 0.00 0.00 1.56", "W 0.00 -1.82 -0.05", "W 1.56 0.94 -0.06", "W -1.57 0.94 -0.06", "Se -3.18 0.01 1.64", "Se 3.18 0.01 1.64", "Se 1.59 -2.76 1.65", "Se -1.59 -2.76 1.66", "Se -1.60 2.77 1.65", "Se 1.59 2.77 1.66", "Se 0.00 0.00 -1.78"]}, {"charge": -1, "method": "HSE06", "net_spin_μB": 0, "structure": "One P lies 0.11 Å inwards from a site of Se, with 3 W at 2.43 Å.", "Bader_charges_e": ["P -0.61"], "one_electron_levels_in_the_gap_eV": {"HSE06": [], "r²SCAN+rVV10 with spin–orbit coupling": []}, "charge_correction_eV": 0.79, "nearest_atoms": ["P 0.00 0.00 1.55", "W 0.00 -1.83 -0.05", "W 1.58 0.91 -0.05", "W -1.58 0.91 -0.05", "Se -1.59 -2.76 1.65", "Se -1.59 2.75 1.65", "Se 1.59 -2.76 1.65", "Se 3.18 0.00 1.65", "Se 1.59 2.76 1.65", "Se -3.18 0.00 1.65", "Se 0.00 0.00 -1.77"]}], "run_times": ["r²SCAN+rVV10 single point in our DFT code (48 atoms): 22 s on 4 vCPUs (AMD EPYC).", "r²SCAN+rVV10 rough relaxations of the search, up to eight in turn, in our DFT code, 13 runs (48 atoms): 28 to 1,165 s each on 4 vCPUs (AMD EPYC 9755).", "relaxations with a learned potential, and not DFT (48 atoms): 2 s on one shared H100.", "relaxations with the learned potential PET-MAD, and not DFT (48 atoms): 68 s on 16 vCPUs (AMD EPYC).", "r²SCAN+rVV10 single point in our DFT code, 4 runs (108 atoms): 84 to 145 s each on 16 vCPUs (AMD EPYC 9755, Intel Xeon, Intel Xeon 6975P-C, Intel Xeon Platinum 8488C).", "r²SCAN+rVV10 relaxation in our DFT code, 8 runs (108 atoms): 79 to 1,262 s each on 16 vCPUs (AMD EPYC 9755, Intel Xeon 6975P-C, Intel Xeon Platinum 8488C).", "HSE06 single point in our DFT code (108 atoms): 206 s on 16 vCPUs (Intel Xeon).", "HSE06 relaxation in our DFT code, 3 runs (108 atoms): 13 to 24 s each on one H100.", "HSE06 search for a lower electronic state in our DFT code, 2 runs (108 atoms): 49 s each on one H100.", "r²SCAN+rVV10 search for a lower electronic state in our DFT code, 2 runs (108 atoms): 443 to 676 s each on 16 vCPUs (AMD EPYC 9755, Intel Xeon 6975P-C).", "screened hybrid single point in our DFT code (108 atoms): 26 s on one H100.", "screened hybrid single point with a search for a lower electronic state in our DFT code, 2 runs (108 atoms): 43 to 128 s each on one H100.", "rev-vdW-DF2 single point in our DFT code (108 atoms): 39 s on 16 vCPUs (Intel Xeon).", "rev-vdW-DF2 relaxation with a search for a lower electronic state in our DFT code, 2 runs (108 atoms): 70 to 260 s each on 16 vCPUs (Intel Xeon 6975P-C).", "r²SCAN+rVV10 spin–orbit single point in our DFT code (108 atoms): 21 s on one H100.", "r²SCAN+rVV10 spin–orbit single point with a search for a lower electronic state in our DFT code, 2 runs (108 atoms): 20 to 44 s each on one H100."]}